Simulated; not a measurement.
{"formula": "YAmV2O8", "space_group": "I-4m2", "property": "magnetic ordering temperature, exchange couplings and magnons", "method": {"name": "r²SCAN fit to collinear orders' energies, with a classical Monte Carlo", "program": "The DFT code and UppASD 6.0.2", "known_error": "Our tests had too few crystals with such spins to give its error."}, "notes": ["These values belong to the calculated collinear order, which may well not be the real one, and another order would have others.", "The couplings are from the energies of collinear orders, with the relaxed crystal held. 6 runs were made, in cells of up to 24 atoms. The k-meshes have 54 to 75 points.", "The Curie–Weiss temperature is much rougher than an ordering temperature, and can have the wrong sign where couplings compete.", "With the same couplings, quantum spins S would have mean-field and Curie–Weiss temperatures (S + 1)/S times as large as these classical ones.", "The remaining notes are on the crystal's structure and ground state.", "Nearly all the compounds of Am from which the hull is built are copies of like elements' compounds, so a missing competing phase is likelier than usual.", "A partly filled 5f shell has several states in r²SCAN, and a calculation can end in one that is up to 0.1 eV per atom above the lowest, with another gap and another ranking of the magnetic orders. In our tests against measurement, r²SCAN bound trivalent americium too weakly, by about 0.8 eV for each Am atom, and tetravalent by 0.4. So it can make americium divalent where it really isn't.", "The ground state's moments on americium are the spins alone, without the orbital moments that spin–orbit coupling brings. In trivalent americium, the usual kind, the orbital moment cancels the spin, so americium may really have no moment.", "r²SCAN puts the filled 5f levels of americium too high and the empty ones too low, so the real gap may be much wider than r²SCAN's, as it was by 1.5 to 2 eV in our tests of three dioxides.", "The ground state's two gaps alone don't show whether spin–orbit coupling has inverted the bands.", "With spin–orbit coupling a gap in r²SCAN is usually too narrow, unless the bands are inverted, so it needn't be nearer the real one than the gap without.", "r²SCAN can choose the wrong magnetic order, or give one to a crystal that really has none."], "caution": "Some of these results are doubtful; see the notes after them.", "structure": {"cell": {"a": 7.215, "c": 6.347}, "sites": [["Y", "2a", 0, 0, 0], ["Am", "2c", 0, 0.5, 0.25], ["V", "2b", 0, 0, 0.5], ["V", "2d", 0, 0.5, 0.75], ["O", "8i", 0.1801, 0, 0.6752], ["O", "8i", 0.3148, 0, 0.0817]], "relaxed_in": "r²SCAN", "starting_structure": "a guess, made by putting other elements into another crystal's structure, with its cell estimated from like compounds, by learned potentials and a fit to DFT's volumes"}, "values": {"neel_temperature_K": null}, "ground_state": {"method": "r²SCAN", "program": "dft", "energy_above_hull_meV_per_atom": 4, "magnetic_order": "antiferromagnetic"}, "notes_on_the_results": {"notes": ["Because of the f moments of Am, none of the figures below is given as a value.", "They are fitted to E = −Σ J e·e over pairs of unit vectors, so a positive J favours parallel spins. There are 3 couplings, out to 7.2 Å, which take in those of longer bonds. They have as many terms as there are energies, so nothing tests the fit. The spins are Am 6.0 μB, by the orders' net moments. Spin–orbit coupling is left out, and the functional describes the f moments of Am badly, so what follows may be far from the truth. One of the orders lies 0.25 meV per spin below the calculated order.", "The chief couplings in meV, each with the first atom's number of such neighbours and how their spins lie: Am–Am +1.24 (8 at 6.01 Å, half opposed), −0.69 (2 at 6.35 Å, parallel), −1.17 (4 at 7.21 Å, opposed).", "All of one atom's couplings add up to: Am +3.32 meV. In such a sum each counts as positive where it favours this order. In the model, parallel spins lie 0.25 meV per spin below this order, with the structure held.", "Cooled in UppASD, the model ends in a spiral or canted state, 1.4 meV per spin below this order. That gain is 45.3% of the cooled state's energy. In that state the Am–Am pairs at 6.01 Å that are opposed in this order have a mean cosine of 0.00, and the Am–Am pairs at 6.01 Å that are parallel in this order have a mean cosine of 0.00.", "In a classical Monte Carlo (UppASD) the cooled state orders at 14 K, against 23 K in mean field. That state isn't the collinear order that was calculated. The Curie–Weiss temperature is +15 K for these classical spins."]}, "run_times": {"this_property": ["r²SCAN single point, 4 runs (24 atoms, spin-polarised): from 53 s (75 k-points) to 7.1 min (63 k-points) on 16 vCPUs (Intel Xeon), summing to 10 min.", "r²SCAN single point, 2 runs (24 atoms, 54 k-points, spin-polarised): 79 s to 2.5 min each on 4 vCPUs (Intel Xeon).", "UppASD, classical Heisenberg Monte Carlo temperature scan with the model's ground state (2 spins and 14 couplings per cell, supercells of some thousands of spins): 50 s on 16 vCPUs (AMD EPYC).", "Together these used 3.2 vCPU-hours."]}}